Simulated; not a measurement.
{"formula": "CaPt4Ge2", "space_group": "P4_2/mnm", "property": "optical response and colour of a metal", "method": {"name": "r²SCAN", "program": "dft", "known_error": "In our tests on 21 metals, its reflectance near 633 nm missed the measured one by 4 percentage points in the median, but by 19 to 28 in copper, TiN and AuAl₂, and in an earlier test by 38 in VN."}, "notes": ["The spectrum is that of independent particles, without local fields or spin–orbit coupling. The free electrons' damping isn't calculated, but taken as 0.1 eV. The transitions between bands are smeared by 0.1 eV, and their lifetimes, which would smooth peaks and dips, are left out.", "A reflectance is a flat surface's at normal incidence, and the colour is that of its mirror reflection in daylight. They and ε are means over polarisations. The film is free-standing and has that mean ε, and the sunlight is AM1.5G. The sphere is far smaller than the wavelength, and a value for a range is a mean over photon energy.", "The lowest plasmon is taken as the first energy at which ε₁ rises through zero with an ε₂ under 2, or under 5 if that zero is sharp. The strongest peak of energy loss can lie far higher. Over 8 eV ε₁ often grazes zero, so the plasmon can be many eV wide, and another zero could have counted. Its energy hasn't been tested against measurement."], "structure": {"cell": {"a": 7.854, "c": 3.916}, "sites": [["Ca", "2a", 0, 0, 0], ["Pt", "8i", 0.1737, 0.5761, 0], ["Ge", "4f", 0.2733, 0.2733, 0]], "relaxed_in": "r²SCAN", "starting_structure": "a calculated one from the Alexandria database"}, "values": {"unscreened_plasma_energy_of_free_electrons_eV": 4.02, "least_unscreened_plasma_energy_over_polarisations_eV": 3.17, "polarisation_of_plasmon_and_onset": "along c", "lowest_plasmon_eV": 14.42, "interband_onset_eV": null, "reflectance_percent": {"450 nm": 50, "550 nm": 59, "633 nm": 59, "650 nm": 59}, "permittivity_at_633_nm": {"ε1": -2.8, "ε2": 23}, "interband_ε2": {"0.5 eV": 58, "0.75 eV": 43, "1 eV": 29, "1.25 eV": 20, "1.5 eV": 24, "2 eV": 22, "3 eV": 11, "5 eV": 6.0}, "plasmonic_quality_−ε1/ε2_at_633_nm": 0.12, "colour_CIELAB": {"L*": 81, "a*": -3, "b*": 7, "C*": 7}, "sunlight_absorbed_by_an_opaque_piece_percent": 41, "daylight_through_a_10_nm_film_percent": 22, "width_of_hyperbolic_range_eV": 0.0, "absorption_of_a_small_sphere_in_water_um2_per_um3": {"400 to 700 nm": 17, "700 to 1350 nm": 5.2}, "mean_interband_ε2_from_800_to_2500_nm": 32}, "ground_state": {"method": "r²SCAN", "program": "dft", "energy_above_hull_meV_per_atom": 12, "magnetic_order": "none"}, "notes_on_the_results": {"notes": ["The free electrons' plasma energy is 4.02 eV (3.2 across c and 5.3 along c). The plasmon is given for light polarised along c, where the crystal conducts best. That polarisation's ε₁ first rises through zero at 4.93 eV, but with an ε₂ of 5.3 that is too damped to count as a plasmon. The lowest zero that is sharp, or has little loss, is the plasmon at 14.42 eV.", "Up to 8 eV, the mean ε₂ of the transitions between bands has a local peak of 27 at 1.7 eV. For light polarised along c, the ε₂ of the transitions between bands is already over 1 at 0.3 eV, the lowest energy that is looked at, so no onset is given. A clear window, in which it stays under 1 just above the plasmon, is looked for only where the plasmon lies under 5 eV.", "At 633 nm, by axis, ε is 0.67 + 24i across c and −9.7 + 22i along c. Depending on the polarisation, it reflects 56% across c and 65% along c, a contrast of 9 points.", "The absorption of a small sphere of it in water has no strong, clear peak between 0.5 and 5 eV, but rises to 58 μm² per μm³ by 5 eV. The sphere's plasmon needs ε₁ near −3.5 and a small ε₂.", "From 3.95 eV to 4.93 eV, ε₁ is negative for one polarisation and positive for another, and that is the widest of several such stretches. But to count as hyperbolic it has to be larger in size than ε₂ in both, and no such range is 0.05 eV wide. Within that stretch it comes nearest at 4.68 eV, where ε is 0.70 + 6.7i across c and −0.35 + 6.3i along c."]}, "run_times": {"this_property": ["r²SCAN single point with independent-particle optics (14 atoms, 252 k-points, 63-point k-mesh for the optics, 235 bands, k·p interpolation between the k-points): 2.6 min on 4 vCPUs (AMD EPYC)."]}}